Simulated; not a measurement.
{"formula": "CaV3O7", "space_group": "Pnma", "property": "dielectric response", "method": {"name": "PBEsol+U (U = 2.4 eV on V) perturbation theory, at 0 K, in its magnetic order", "program": "dft", "known_error": "In our tests of PBEsol on magnetic insulators, nearly all with a U, the electronic permittivity was typically 17% above the measured one (17 crystals, whose mean errors ran from 5 to 40%), and the static one typically 15% off, mostly too high, and at worst by about 43% (19, many measured at room temperature)."}, "notes": ["The indices and the reflectance, at normal incidence, hold well below the gap and above the vibrations, and the polarisability is by Clausius and Mossotti's relation. A single permittivity is a mean over directions, and the single index and the reflectance follow from the mean electronic permittivity. The principal indices are listed lowest first, and the birefringence is their spread.", "Tensors have x along a and y in the plane of a and b, and a Born tensor is that of the atom at its site's listed position, with a row for each direction of the field. An element's sites are numbered in the structure's order.", "The listed frequencies are harmonic, at Γ and transverse, with each degenerate set given once. Stability away from Γ wasn't calculated.", "The remaining notes are on the crystal's structure and ground state.", "r²SCAN+U can choose the wrong magnetic order, or give one to a crystal that really has none.", "A U can give moments to a compound with one d electron that really has none, as it does the metal SrVO₃, and VO₂, whose ions really pair."], "caution": "The crystal's structure or ground state is in some doubt; see the notes after the results.", "structure": {"cell": {"a": 10.5, "b": 10.348, "c": 5.275}, "sites": [["Ca", "4c", 0.0819, 0.25, 0.1941], ["V", "4c", 0.2897, 0.25, 0.7034], ["V", "8d", 0.1863, 0.5213, 0.7123], ["O", "4c", 0.4439, 0.25, 0.6878], ["O", "8d", 0.0397, 0.5677, 0.7307], ["O", "8d", 0.2202, 0.1198, 0.4707], ["O", "8d", 0.2263, 0.1201, 0.9463]], "relaxed_in": "r²SCAN+U (U = 1 eV on V)", "starting_structure": "a measured one from the Crystallography Open Database"}, "values": {"static_permittivity": 8.05, "electronic_permittivity": 3.99, "ionic_permittivity": 4.06, "refractive_index": 2.0, "principal_refractive_indices": [1.94, 2.001, 2.05], "birefringence": 0.11, "reflectance_below_the_gap": 0.111, "electronic_polarisability_Å3_per_formula_unit": 17.1, "static_permittivity_tensor": [[7.43, 0, 0], [0, 8.3, 0], [0, 0, 8.42]], "electronic_permittivity_tensor": [[3.76, 0, 0], [0, 4.2, 0], [0, 0, 4.0]], "born_charges_e": [{"site": "Ca", "mean": 2.81, "tensor": [[3.3, 0, 0.08], [0, 2.81, 0], [0.04, 0, 2.31]]}, {"site": "V1", "mean": 3.26, "tensor": [[2.6, 0, -0.06], [0, 4.19, 0], [-0.2, 0, 2.98]]}, {"site": "V2", "mean": 3.15, "tensor": [[2.92, -0.17, -0.04], [-0.52, 2.99, 0.06], [-0.09, 0.06, 3.53]]}, {"site": "O1", "mean": -1.36, "tensor": [[-2.43, 0, 0.28], [0, -0.75, 0], [0.33, 0, -0.89]]}, {"site": "O2", "mean": -1.5, "tensor": [[-2.52, 0.68, 0.14], [1.04, -1.23, -0.14], [0.17, -0.15, -0.74]]}, {"site": "O3", "mean": -2.0, "tensor": [[-1.1, 0.01, 0.1], [-0.11, -2.45, -0.42], [0.27, -0.37, -2.46]]}, {"site": "O4", "mean": -2.0, "tensor": [[-1.04, 0.08, -0.11], [-0.08, -2.44, 0.43], [-0.26, 0.45, -2.53]]}], "infrared_active_frequencies_cm-1": [96, 109, 142, 146, 154, 163, 178, 183, 185, 188, 195, 199, 215, 222, 229, 262, 274, 278, 286, 290, 300, 314, 318, 324, 380, 382, 395, 424, 436, 440, 472, 487, 492, 510, 534, 546, 551, 575, 579, 645, 648, 674, 699, 946, 947, 955, 984, 1054], "permittivity_that_each_adds": [0.0, 0.08, 0.0, 0.0, 0.07, 0.01, 0.01, 0.2, 0.02, 0.48, 0.0, 0.12, 0.28, 0.17, 0.02, 0.02, 0.0, 0.19, 0.13, 0.0, 0.01, 0.0, 0.01, 0.0, 0.15, 0.01, 0.01, 0.0, 0.0, 0.0, 0.18, 0.02, 0.1, 0.01, 0.07, 0.87, 0.53, 0.01, 0.0, 0.03, 0.0, 0.0, 0.01, 0.02, 0.0, 0.04, 0.18, 0.0], "other_optical_frequencies_cm-1": [57, 70, 85, 86, 87, 106, 111, 115, 131, 133, 149, 152, 158, 161, 173, 178, 179, 184, 188, 195, 196, 202, 214, 215, 218, 224, 226, 227, 262, 266, 273, 282, 287, 292, 293, 304, 318, 320, 322, 323, 324, 333, 334, 336, 340, 374, 382, 394, 400, 401, 423, 428, 431, 433, 440, 476, 487, 487, 509, 514, 514, 534, 542, 546, 548, 550, 570, 579, 641, 643, 651, 679, 681, 687, 936, 955, 979, 983, 990, 1005, 1019], "highest_polar_longitudinal_frequency_cm-1": 1059}, "ground_state": {"method": "r²SCAN+U", "program": "dft", "energy_above_hull_meV_per_atom": 0, "magnetic_order": "antiferromagnetic", "kind_of_order_is_decided_in_this_method": false}, "notes_on_the_results": {"notes": ["Perturbation theory here doesn't take r²SCAN+U with spin, so the crystal was relaxed again in PBEsol+U, with a U of 2.4 eV on V. These results are for that crystal, and the structure that is given is the one from which it began. The new cell is 0.1% larger, and its gap on the k-mesh is 2.27 eV.", "Of the 4.06 that the ions add to the mean permittivity, 0.87 comes from the vibration at 546 cm⁻¹ (kinetic energy 70% O and 30% V), 0.53 from that at 551 cm⁻¹ (61% O and 39% V) and 0.48 from that at 188 cm⁻¹ (45% Ca, 44% O and 11% V). The lowest vibration that adds 0.1 or more is at 183 cm⁻¹ (46% Ca, 28% V and 26% O), and adds 0.20. The polar vibrations' mean frequency, weighted by what each adds and taken over inverse squares, is 285 cm⁻¹. That leaves out those under 154 cm⁻¹, which together add only 0.08.", "The lowest optical vibration's kinetic energy is 56% V and 36% O, and the highest one's 76% O and 24% V.", "The structure's symmetry forbids piezoelectricity.", "The remaining notes are on the crystal's structure and ground state.", "The magnetic order is undecided, since the lowest states are too close to rank with confidence."]}, "run_times": {"this_property": ["PBEsol+U single point, 3 runs (44 atoms, spin-polarised): from 16 s (20 k-points) to 78 s (72 k-points) on 16 vCPUs, summing to 1.9 min.", "PBEsol+U search for the lowest filling of the orbitals (44 atoms, 4 k-points, spin-polarised, light settings): 23 s on 4 vCPUs (Intel Xeon 6975P-C).", "PBEsol+U relaxation (44 atoms, 20 k-points, spin-polarised, 7 steps): 1.7 min on 16 vCPUs (AMD EPYC).", "PBEsol+U single point with band energies, 2 runs (44 atoms, 72 k-points, spin-polarised): 94 s (bands at 69 k-points) and 2.5 min (bands at 36 k-points) on 16 vCPUs.", "PBEsol+U DFPT Γ-point phonons, permittivity and Born charges with their ground state (44 atoms, 45 k-points, 96-point k-mesh for the field's response in a reduced basis, spin-polarised): 2.2 h on 32 vCPUs (Intel Xeon).", "Together these used 73 vCPU-hours."]}}